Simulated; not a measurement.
{"formula": "Zn2BeO3", "space_group": "Imm2", "property": "Raman spectrum", "method": {"name": "harmonic modes at Γ, from force constants, Born charges and Raman tensors by perturbation theory in r²SCAN, with Placzek's formula for a powder's areas at 532 nm and 300 K, off resonance", "program": "The DFT code, with our own scripts for the modes, their symmetries and their areas", "known_error": "In our tests on 40 insulators, half of 110 measured Raman lines were met within 1.4%, and nine in ten within 7%; the line of largest area was the one that is measured strongest in 8 of 10 crystals (whose spectra we took from memory), and no efficiency was set against a measured one."}, "notes": ["Strongest means of largest area. Widths aren't calculated, and a narrow line may stand taller.", "Only a few kinds of bond are examined in naming a mode's motion, so it may also stretch others.", "Stability away from Γ wasn't calculated.", "The remaining notes are on the crystal's structure and ground state.", "The gap of an oxide of Zn, Cd, In or tetravalent Sn in r²SCAN is often half the real one."], "caution": "Some of these results are doubtful; see the notes after them.", "structure": {"cell": {"a": 2.985, "b": 9.104, "c": 4.371}, "sites": [["Zn", "4d", 0, 0.3382, 0], ["Be", "2a", 0, 0, 0.0028], ["O", "2b", 0, 0.5, 0.298], ["O", "4d", 0, 0.1483, 0.2114]], "relaxed_in": "r²SCAN", "starting_structure": "a calculated one from the Alexandria database"}, "values": {"lines_allowed_by_symmetry": 15, "strongest_line_cm-1": 608, "strongest_line_percent_of_area": 46, "strongest_line_efficiency_1e-9_per_cm_per_sr": 46, "total_efficiency_1e-9_per_cm_per_sr": 100, "lines": [{"frequency_cm-1": 120, "symmetry": "A2", "area_percent_of_strongest": 3, "kinetic_energy_and_motion": "Zn 91%"}, {"frequency_cm-1": 206, "symmetry": "A1", "area_percent_of_strongest": 2, "kinetic_energy_and_motion": "Zn 94%"}, {"frequency_cm-1": 217, "symmetry": "B2", "area_percent_of_strongest": 4, "kinetic_energy_and_motion": "Zn 93%"}, {"frequency_cm-1": 250, "symmetry": "B1", "area_percent_of_strongest": 3, "kinetic_energy_and_motion": "O 61%, Zn 23%, Be 17%"}, {"frequency_cm-1": 353, "symmetry": "B2", "area_percent_of_strongest": 4, "kinetic_energy_and_motion": "O 58%, Zn 32%"}, {"frequency_cm-1": 388, "symmetry": "A1", "area_percent_of_strongest": 6, "kinetic_energy_and_motion": "O 61%, Zn 31%"}, {"frequency_cm-1": 419, "symmetry": "B1", "area_percent_of_strongest": 5, "kinetic_energy_and_motion": "Be 52%, O 45%; stretches Be–O"}, {"frequency_cm-1": 463, "symmetry": "A2", "area_percent_of_strongest": 7, "kinetic_energy_and_motion": "O 91%"}, {"frequency_cm-1": 471, "symmetry": "B1", "area_percent_of_strongest": 9, "kinetic_energy_and_motion": "O 68%, Be 26%"}, {"frequency_cm-1": 511, "symmetry": "B2", "area_percent_of_strongest": 3, "kinetic_energy_and_motion": "O 99%"}, {"frequency_cm-1": 554, "symmetry": "A1", "area_percent_of_strongest": 30, "kinetic_energy_and_motion": "O 94%"}, {"frequency_cm-1": 586, "symmetry": "B2", "area_percent_of_strongest": 35, "kinetic_energy_and_motion": "O 94%"}, {"frequency_cm-1": 608, "symmetry": "A1", "area_percent_of_strongest": 100, "kinetic_energy_and_motion": "O 85%"}, {"frequency_cm-1": 719, "symmetry": "A1", "area_percent_of_strongest": 2, "kinetic_energy_and_motion": "Be 70%, O 30%; stretches Be–O"}, {"frequency_cm-1": 748, "symmetry": "B2", "area_percent_of_strongest": 4, "kinetic_energy_and_motion": "Be 82%, O 18%; stretches Be–O"}], "optical_modes_by_where_symmetry_allows_them": {"Raman": "2A2", "Raman and infrared": "5A1 + 3B1 + 5B2"}, "mean_electronic_permittivity": 3.77}, "ground_state": {"method": "r²SCAN", "program": "dft", "energy_above_hull_meV_per_atom": 64, "magnetic_order": "none"}, "notes_on_the_results": {"notes": ["In the vibration at 608 cm⁻¹, with the largest move of an atom taken as 0.1 Å, the first-order changes of length include +0.03 to +0.09 Å for Be–O (1.63 to 1.74 Å long, and changing most at 1.74) and −0.07 to −0.02 Å for Zn–O (1.96 to 1.97 Å long).", "For the three strongest lines, the sites with at least 15% of the kinetic energy are: O2 (43%) and O1 (42%) in the A1 line at 608 cm⁻¹; O2 (48%) and O1 (46%) in the B2 line at 586 cm⁻¹; O2 (73%) and O1 (21%) in the A1 line at 554 cm⁻¹. An element's sites are numbered in the structure's order.", "With a least direct gap of only 2.32 eV in r²SCAN, the Raman strengths are rough, and in our test a gap of 1.2 eV gave ZnO the wrong strongest line. They grow fast as a gap narrows, so any error in the gap shows in them, and a laser of 2.33 eV that is near the real gap, or above it, gives other strengths, by resonance.", "Polar modes are given at their transverse frequencies, with only the Raman area that is scattered within about 15 cm⁻¹ of those. Their longitudinal and oblique waves scatter at other frequencies, up to 883 cm⁻¹, and are left out of the lines, the total and the shares."]}, "run_times": {"this_property": ["r²SCAN DFPT Γ-point phonons, permittivity and Born charges with their ground state (6 atoms, 243 k-points, further k-points of its own for the field's response): 36 s on 4 vCPUs (Intel Xeon 6975P-C).", "r²SCAN DFPT Raman tensors and χ⁽²⁾ with their ground state (6 atoms, 144 k-points, 576-point k-mesh for the density and further k-points of its own for the field's response): 44 s on 16 vCPUs (AMD EPYC).", "Together these used 14 vCPU-minutes."]}}